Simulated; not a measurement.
{"formula": "BaYMn2O5", "space_group": "P4/nmm", "property": "magnetic ground state among collinear orders", "method": {"name": "r²SCAN+U (U = 1.7 eV on Mn)", "program": "dft", "known_error": "On oxides and halides with a U in our tests, it told rightly whether a magnet has a net moment or is an antiferromagnet in 158 of 184, missed measured ordered moments by 0.3 μB on average, and gave an order to 10 of 11 that really have none. Its competing phases and elements may have used one too. Put on one zero, their energies agreed within 0.13 meV per atom in nine of ten, but about one magnetic run in fifty ended in another state."}, "notes": ["The moments are spins alone, and a site's is that within a sphere whose radius is about 0.4 of its atom's shortest bond.", "A label such as Mn1 counts that element's sites, in the structure's order."], "caution": "Some of these results are doubtful; see the notes after them.", "structure": {"origin_choice": 2, "cell": {"a": 5.564, "c": 7.611}, "sites": [["Ba", "2a", 0.75, 0.25, 0], ["Y", "2b", 0.75, 0.25, 0.5], ["Mn", "2c", 0.25, 0.25, 0.2604], ["Mn", "2c", 0.25, 0.25, 0.7253], ["O", "2c", 0.25, 0.25, 0.9952], ["O", "8j", 0.0063, 0.0063, 0.6841]], "relaxed_in": "r²SCAN+U (U = 1.7 eV on Mn)", "starting_structure": "a measured one from the Crystallography Open Database"}, "values": {"magnetic_order": "antiferromagnetic", "kind_of_order_is_decided_in_this_method": false, "net_moment_μB_per_formula_unit": 0.0, "site_moments_μB": {"Mn1": [3.88, -3.88], "Mn2": [3.4, -3.4]}, "list_of_orders": [{"order": "the ground state's order (spins opposed in all of the Mn1–Mn2 pairs at 3.60 Å, none at 3.93 Å, all at 4.11 Å, none of the Mn1–Mn1 pairs at 5.56 Å and all at 5.59 Å)", "energy_meV_per_magnetic_atom": -72}, {"order": "spins opposed in all of the Mn1–Mn2 pairs at 3.60 Å, half at 3.93 Å, all at 4.11 Å, half of the Mn1–Mn1 pairs at 5.56 Å and half at 5.59 Å", "energy_meV_per_magnetic_atom": -55}, {"order": "spins opposed in all of the Mn1–Mn2 pairs at 3.60 Å, half at 3.93 Å, all at 4.11 Å, all of the Mn1–Mn1 pairs at 5.56 Å and half at 5.59 Å", "energy_meV_per_magnetic_atom": -51}, {"order": "spins opposed in all of the Mn1–Mn2 pairs at 3.60 Å, all at 3.93 Å, all at 4.11 Å, none of the Mn1–Mn1 pairs at 5.56 Å and none at 5.59 Å", "energy_meV_per_magnetic_atom": -22}, {"order": "parallel spins", "energy_meV_per_magnetic_atom": 0}]}, "measured": ["The measured magnetic order is ferrimagnetic, down to 100 K, by neutron diffraction (Mcallister and Attfield, Journal of Materials Chemistry, 1998).", "A real order can be non-collinear, or repeat over a longer distance than any of the few arrangements that are calculated.", "Measured: saturation moment per atom 0.1056 μB (powder, magnetization)."], "ground_state": {"method": "r²SCAN+U", "program": "dft", "energy_above_hull_meV_per_atom": 0}, "notes_on_the_results": {"notes": ["By their coarse meshes of k-points, the list's energies can be several meV off.", "Spins are opposed in all of the Mn1–Mn2 pairs at 3.54 Å and in none at 3.94 Å. The spins form alternating (001) layers, 3.5 to 4.1 Å apart. The pairs that O bridges at over 140° are Mn–O–Mn at 3.94 Å (159°), all parallel; and Mn–O–Mn at 4.07 Å (180°), all opposed.", "This is the lowest state found from 18 collinear starts. The list's distances and energies, per Mn, are from rougher runs with fewer k-points, on the structure relaxed from parallel spins. With the two compared states relaxed and with the full k-points, this state lies 76 meV per Mn below parallel spins. The list leaves out further states, from −40 up.", "The Mn ions lie on a symmetry axis and, by a rough count from the net moment, may have their d level partly filled, and no run started from a Jahn–Teller distortion that alternates from ion to ion. So r²SCAN+U could have missed a gap that needs such a distortion, or an order of the orbitals or charges.", "The electrons with a U may settle in several states, and this is the lowest that a search found in this cell.", "The crystal comes out as a metal with its U, which suits insulators: a U favours moments, and an order of charges or orbitals that would open a gap can be missed."]}}